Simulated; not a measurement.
{"formula": "TbIrGe2", "space_group": "Immm", "property": "surface energy and work function", "of": {"face": "(1 0 0)", "termination": "TbIrGe2, with TbIrGe2 at 2.13 Å beneath it as cut"}, "method": {"name": "r²SCAN on a slab", "program": "our DFT code", "known_error": "In our r²SCAN tests, work functions were 0.2 eV too low on average and up to 0.7 (37 faces of 16 crystals), and five elements' mean surface energies within 21% of measurement; compounds' are untested."}, "notes": ["The surface stress is rough: in our test on one face of a metal, it went from 0.8 to 1.9 N/m with the mesh and the thickness.", "The cut breaks 19.7 Tb–Ge (2.94 to 3.38 Å), 11.3 Tb–Ir (3.17 to 3.23 Å) and 5.6 Ir–Ge (2.46 Å) bonds per nm², for the two new faces together.", "The slab is bare and stoichiometric. A learned potential (PET-OMat) chose its cut and starting positions, from which r²SCAN relaxed it. A reconstruction may have been missed, and no other thickness was tried.", "The values leave out spin–orbit coupling.", "The remaining notes are on the crystal's structure and ground state.", "Tb is calculated as trivalent, with its 4f electrons held in the core, so their moment and levels are left out. Its PAW file is pslibrary's, regenerated with an added f projector that was set by agreement with VASP.", "The ground state's values with spin–orbit coupling are our DFT code's without it, plus the changes that VASP finds in r²SCAN, since our DFT code can't add it with our PAW files that hold 4f electrons in the core."], "values": {"surface_energy_J_per_m2": 1.54, "work_function_eV": 4.29, "tensile_surface_stress_averaged_over_directions_N_per_m": 1.7, "outer_atoms_move_out_from_slab_middle_A": {"Ge": 0.21, "Tb": {"least": -0.39, "greatest": -0.02}, "Ir": -0.12}}, "structure": {"cell": {"a": 4.27, "b": 8.844, "c": 16.072}, "sites": [["Tb", "4g", 0, 0.2397, 0], ["Tb", "4i", 0, 0, 0.206], ["Ir", "8l", 0, 0.2484, 0.3547], ["Ge", "4i", 0, 0, 0.4225], ["Ge", "4j", 0.5, 0, 0.0767], ["Ge", "8l", 0, 0.3458, 0.201]], "relaxed_in": "r²SCAN", "starting_structure": "a measured one from the Crystallography Open Database", "slab": {"atoms": 80, "thickness_A": 10.7, "surface_cell": {"a": 8.84, "b": 16.07, "gamma": 90.0}}}, "ground_state": {"method": "r²SCAN", "program": "our DFT code", "energy_above_hull_meV_per_atom": 0, "magnetic_order_without_4f_moments": "none"}, "run_times": {"this_property": ["The learned potential PET-OMat, first guess at the structure, which DFT may not use (16 atoms): 8 s on 4 vCPUs (AMD EPYC).", "The learned potential PET-OMat, screening and relaxations of candidate slabs, 3 runs (at most 112 atoms): from 39 s (1 face) to 6.9 min (14 faces) on 16 vCPUs (AMD EPYC), summing to 8.5 min.", "Our DFT code, r²SCAN relaxation in a fixed cell, 4 runs (cell with vacuum): from 47 s (32 atoms, 45 k-points, 5 steps) to 3.5 min (64 atoms, 25 k-points, 6 steps) on 16 vCPUs, summing to 7.8 min.", "Our DFT code, r²SCAN single point, 8 runs: from 47 s (32 atoms, 91 k-points, cell with vacuum) to 2.5 min (16 atoms, 868 k-points) on 16 vCPUs, summing to 12 min.", "Together these used 7.5 vCPU-hours.", "These runs were for 4 cuts of its faces together."]}}